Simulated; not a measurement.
{"formula": "C13H20ClN3O2", "space_group": "P-1", "property": "electric field gradients and quadrupole couplings", "method": {"name": "r²SCAN+rVV10", "program": "dft", "known_error": "In our tests on 74 crystals, 83 quadrupole couplings of various elements lay typically 10% from the measured ones, and within 25% four times in five, though small ones can be far off."}, "notes": ["The gradients are for atoms at rest. Vzz is the tensor's principal value of largest size. A coupling is the size of eQVzz/h, for the isotope's tabulated quadrupole moment Q (Stone, IAEA, INDC(NDS)-0833, 2021). A site's number counts its element's sites in the structure's order.", "Our tests had no ²H, and no ¹⁴N in a molecule. Where water or a CH₃, NH₃ or NH₄ group turns, a measured coupling is an average, and can be far smaller.", "The remaining notes are on the crystal's structure and ground state.", "In a crystal of molecules, the gap in r²SCAN+rVV10 was typically 35 to 45% narrower than by G₀W₀ in our tests."], "caution": "Some of these results are doubtful; see the notes after them.", "structure": {"cell": {"a": 7.329, "b": 8.346, "c": 11.434, "alpha": 89.01, "beta": 83.48, "gamma": 77.98}, "sites": [["C", "2i", -0.0226, 0.0061, 0.2088], ["C", "2i", 0.0428, 0.8721, 0.8777], ["C", "2i", 0.175, 0.0177, 0.716], ["C", "2i", 0.1661, 0.7674, 0.4504], ["C", "2i", 0.1291, 0.1504, 0.0496], ["C", "2i", 0.1774, 0.575, 0.6236], ["C", "2i", 0.2225, 0.7784, 0.888], ["C", "2i", 0.2423, 0.3054, 0.882], ["C", "2i", 0.2872, 0.6351, 0.5169], ["C", "2i", 0.2994, 0.4502, 0.6958], ["C", "2i", 0.3531, 0.9205, 0.7253], ["C", "2i", 0.3771, 0.8019, 0.8132], ["C", "2i", 0.3272, 0.1549, 0.3538], ["H", "2i", 0.0292, 0.6902, 0.0615], ["H", "2i", 0.0564, 0.7188, 0.4147], ["H", "2i", 0.0394, 0.4434, 0.7992], ["H", "2i", 0.0644, 0.5216, 0.5957], ["H", "2i", 0.0998, 0.8712, 0.5082], ["H", "2i", 0.1092, 0.6795, 0.6806], ["H", "2i", 0.1607, 0.1109, 0.6487], ["H", "2i", 0.1147, 0.9293, 0.2148], ["H", "2i", 0.2491, 0.8116, 0.3763], ["H", "2i", 0.247, 0.6839, 0.9542], ["H", "2i", 0.2399, 0.1152, 0.4273], ["H", "2i", 0.3499, 0.5327, 0.4569], ["H", "2i", 0.2705, 0.1414, 0.2712], ["H", "2i", 0.3619, 0.338, 0.6447], ["H", "2i", 0.3341, 0.2833, 0.3653], ["H", "2i", 0.4034, 0.6826, 0.5455], ["H", "2i", 0.4148, 0.5005, 0.7227], ["H", "2i", 0.4533, 0.1624, 0.9542], ["H", "2i", 0.5136, 0.7264, 0.8234], ["H", "2i", 0.5228, 0.3002, 0.8488], ["O", "2i", 0.2861, 0.0751, 0.0677], ["O", "2i", 0.4916, 0.9495, 0.6452], ["N", "2i", 0.1038, 0.2625, 0.9592], ["N", "2i", 0.1827, 0.4104, 0.7993], ["N", "2i", 0.4214, 0.2441, 0.889], ["Cl", "2i", 0.2522, 0.5495, 0.1655]], "relaxed_in": "r²SCAN+rVV10", "starting_structure": "a measured one from the Crystallography Open Database"}, "values": {"sites": {"C1": {"Vzz_1e21_V_per_m2": 3.43, "asymmetry": 0.12}, "C2": {"Vzz_1e21_V_per_m2": -1.38, "asymmetry": 0.97}, "C3": {"Vzz_1e21_V_per_m2": 2.04, "asymmetry": 0.36}, "C4": {"Vzz_1e21_V_per_m2": 0.43, "asymmetry": 0.46}, "C5": {"Vzz_1e21_V_per_m2": 3.31, "asymmetry": 0.89}, "C6": {"Vzz_1e21_V_per_m2": 0.74, "asymmetry": 0.74}, "C7": {"Vzz_1e21_V_per_m2": 3.4, "asymmetry": 0.1}, "C8": {"Vzz_1e21_V_per_m2": 2.27, "asymmetry": 0.56}, "C9": {"Vzz_1e21_V_per_m2": 0.46, "asymmetry": 0.89}, "C10": {"Vzz_1e21_V_per_m2": 3.35, "asymmetry": 0.16}, "C11": {"Vzz_1e21_V_per_m2": -3.79, "asymmetry": 0.16}, "C12": {"Vzz_1e21_V_per_m2": 2.28, "asymmetry": 0.39}, "C13": {"Vzz_1e21_V_per_m2": 4.7, "asymmetry": 0.07}, "H1": {"Vzz_1e21_V_per_m2": 2.93, "asymmetry": 0.25, "isotope": "2H", "quadrupole_coupling_size_MHz": 0.202, "highest_NQR_line_MHz": 0.164}, "H2": {"Vzz_1e21_V_per_m2": 2.83, "asymmetry": 0.04, "isotope": "2H", "quadrupole_coupling_size_MHz": 0.196, "highest_NQR_line_MHz": 0.149}, "H3": {"Vzz_1e21_V_per_m2": 2.79, "asymmetry": 0.27, "isotope": "2H", "quadrupole_coupling_size_MHz": 0.193, "highest_NQR_line_MHz": 0.157}, "H4": {"Vzz_1e21_V_per_m2": 2.7, "asymmetry": 0.04, "isotope": "2H", "quadrupole_coupling_size_MHz": 0.186, "highest_NQR_line_MHz": 0.142}, "H5": {"Vzz_1e21_V_per_m2": 2.79, "asymmetry": 0.02, "isotope": "2H", "quadrupole_coupling_size_MHz": 0.193, "highest_NQR_line_MHz": 0.145}, "H6": {"Vzz_1e21_V_per_m2": 2.69, "asymmetry": 0.03, "isotope": "2H", "quadrupole_coupling_size_MHz": 0.186, "highest_NQR_line_MHz": 0.141}, "H7": {"Vzz_1e21_V_per_m2": 2.94, "asymmetry": 0.06, "isotope": "2H", "quadrupole_coupling_size_MHz": 0.203, "highest_NQR_line_MHz": 0.156}, "H8": {"Vzz_1e21_V_per_m2": 2.84, "asymmetry": 0.04, "isotope": "2H", "quadrupole_coupling_size_MHz": 0.197, "highest_NQR_line_MHz": 0.149}, "H9": {"Vzz_1e21_V_per_m2": 2.83, "asymmetry": 0.03, "isotope": "2H", "quadrupole_coupling_size_MHz": 0.195, "highest_NQR_line_MHz": 0.148}, "H10": {"Vzz_1e21_V_per_m2": 2.71, "asymmetry": 0.09, "isotope": "2H", "quadrupole_coupling_size_MHz": 0.187, "highest_NQR_line_MHz": 0.145}, "H11": {"Vzz_1e21_V_per_m2": 2.81, "asymmetry": 0.08, "isotope": "2H", "quadrupole_coupling_size_MHz": 0.194, "highest_NQR_line_MHz": 0.15}, "H12": {"Vzz_1e21_V_per_m2": 2.77, "asymmetry": 0.02, "isotope": "2H", "quadrupole_coupling_size_MHz": 0.191, "highest_NQR_line_MHz": 0.144}, "H13": {"Vzz_1e21_V_per_m2": 2.66, "asymmetry": 0.08, "isotope": "2H", "quadrupole_coupling_size_MHz": 0.184, "highest_NQR_line_MHz": 0.141}, "H14": {"Vzz_1e21_V_per_m2": 2.61, "asymmetry": 0.06, "isotope": "2H", "quadrupole_coupling_size_MHz": 0.181, "highest_NQR_line_MHz": 0.138}, "H15": {"Vzz_1e21_V_per_m2": 2.69, "asymmetry": 0.1, "isotope": "2H", "quadrupole_coupling_size_MHz": 0.186, "highest_NQR_line_MHz": 0.144}, "H16": {"Vzz_1e21_V_per_m2": 2.75, "asymmetry": 0.02, "isotope": "2H", "quadrupole_coupling_size_MHz": 0.19, "highest_NQR_line_MHz": 0.144}, "H17": {"Vzz_1e21_V_per_m2": 2.59, "asymmetry": 0.07, "isotope": "2H", "quadrupole_coupling_size_MHz": 0.179, "highest_NQR_line_MHz": 0.137}, "H18": {"Vzz_1e21_V_per_m2": 3.3, "asymmetry": 0.15, "isotope": "2H", "quadrupole_coupling_size_MHz": 0.228, "highest_NQR_line_MHz": 0.18}, "H19": {"Vzz_1e21_V_per_m2": 2.74, "asymmetry": 0.09, "isotope": "2H", "quadrupole_coupling_size_MHz": 0.189, "highest_NQR_line_MHz": 0.146}, "H20": {"Vzz_1e21_V_per_m2": 3.14, "asymmetry": 0.18, "isotope": "2H", "quadrupole_coupling_size_MHz": 0.217, "highest_NQR_line_MHz": 0.173}, "O1": {"Vzz_1e21_V_per_m2": -15.1, "asymmetry": 0.19, "isotope": "17O", "quadrupole_coupling_size_MHz": 9.32, "highest_NQR_line_MHz": 2.78}, "O2": {"Vzz_1e21_V_per_m2": 16.9, "asymmetry": 0.61, "isotope": "17O", "quadrupole_coupling_size_MHz": 10.5, "highest_NQR_line_MHz": 2.95}, "N1": {"Vzz_1e21_V_per_m2": -7.47, "asymmetry": 0.46, "isotope": "14N", "quadrupole_coupling_size_MHz": 3.69, "highest_NQR_line_MHz": 3.2}, "N2": {"Vzz_1e21_V_per_m2": -7.8, "asymmetry": 0.42, "isotope": "14N", "quadrupole_coupling_size_MHz": 3.86, "highest_NQR_line_MHz": 3.3}, "N3": {"Vzz_1e21_V_per_m2": -6.51, "asymmetry": 0.55, "isotope": "14N", "quadrupole_coupling_size_MHz": 3.22, "highest_NQR_line_MHz": 2.85}, "Cl": {"Vzz_1e21_V_per_m2": -2.43, "asymmetry": 0.93, "Vzz_axis": "at 70° to the line to its nearest atom, an H", "isotope": "35Cl", "quadrupole_coupling_size_MHz": 4.8, "highest_NQR_line_MHz": 2.72}}}, "ground_state": {"method": "r²SCAN+rVV10", "program": "dft", "energy_above_hull_meV_per_atom": 139, "magnetic_order": "none"}, "notes_on_the_results": {"notes": ["By Löwdin's projections, Cl's p orbital along the axis of Vzz holds 1.95 electrons, and the two across it 1.88 each on average. These counts move charge from anions to cations, so they compare only between sites with like neighbours, and to about 0.03 electron. In our tests an imbalance of under 0.2 electron followed the gradient poorly.", "Where the asymmetry is near 1, Vzz's sign and axis say little.", "The remaining notes are on the crystal's structure and ground state.", "The crystal's relaxation moved far from the starting structure.", "Its volume ends 8% smaller and its cell's c ends 7% shorter than in the measured structure from which it began. The calculation leaves out thermal and zero-point expansion."]}, "run_times": {"this_property": ["r²SCAN+rVV10 single point with electric field gradients (78 atoms, 60 k-points): 17 s on 16 vCPUs (AMD EPYC).", "r²SCAN+rVV10 single point (78 atoms, 60 k-points): 35 s on 16 vCPUs (AMD EPYC).", "Together these used 14 vCPU-minutes."]}}